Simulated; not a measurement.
{"formula": "CsYbBr3", "space_group": "Pm-3m", "property": "refractive index and optical absorption", "method": {"name": "r²SCAN with spin–orbit coupling, by independent particles, with the shift that would give HSE06's gap without the coupling, and without excitons, local fields or phonons", "program": "dft", "known_error": "We have no test on compounds of ytterbium, and in our tests on 54 other crystals with direct gaps over 1.2 eV, it missed the refractive index measured below the gap by 3% on average."}, "notes": ["Each transition is smeared by 0.1 eV, which limits how well an onset is placed.", "HSE06 puts ytterbium's filled 4f levels too high, so a gap that starts from them is too narrow, and far too narrow with the coupling.", "The remaining notes are on the crystal's structure and ground state.", "r²SCAN binds trivalent Yb too weakly, by about 0.6 eV for each Yb atom beyond its usual error, and divalent YbCl₂ by 0.4, in our tests against measurement.", "r²SCAN puts ytterbium's filled 4f states too high, so the real gap may be much wider than r²SCAN's.", "With spin–orbit coupling a gap in r²SCAN+rVV10 is usually too narrow, so it needn't be nearer the real one than the gap without."], "caution": "Some of these results are doubtful; see the notes after them.", "values": {"refractive_index_at_long_wavelengths": 1.78, "electronic_permittivity": 3.15, "refractive_index_at_589_nm": 1.85, "abbe_number": null, "onset_of_direct_absorption_at_1_per_μm_eV": 2.68, "onset_above_band_gap_eV": 0.22, "onset_of_direct_absorption_at_10_per_μm_eV": 4.27, "direct_absorption_at_589_nm_per_μm": 0, "efficiency_of_an_ideal_solar_cell_0.5_μm_thick_by_direct_absorption_percent": 9.7}, "structure": {"cell": {"a": 5.651}, "sites": [["Cs", "1a", 0, 0, 0], ["Yb", "1b", 0.5, 0.5, 0.5], ["Br", "3c", 0, 0.5, 0.5]], "relaxed_in": "r²SCAN+rVV10", "starting_structure": "a calculated one from the Materials Project"}, "ground_state": {"method": "r²SCAN+rVV10", "program": "dft", "energy_above_hull_meV_per_atom": 0, "magnetic_order": "none"}, "notes_on_the_results": {"notes": ["The shift to HSE06's gap, of 2.01 eV, is probably set by d or f levels. It would then be false for the other transitions, and this spectrum far from the real one.", "Every transition is moved up by 2.01 eV, which without the coupling would make the least direct gap 2.99 eV, as in HSE06. The coupling narrows r²SCAN's least direct gap by 0.54 eV, to 0.44 eV, which the shift makes 2.45 eV. It narrows r²SCAN's band gap by 0.54 eV, and the same change turns the 2.99 eV in HSE06 into 2.45 eV.", "Up to 9 eV, the mean ε₂, smoothed, has peaks of 1.1 at 3.1 eV, 0.89 at 4.4 eV and 0.68 at 5.3 eV.", "The index rises by 0.1049 from 656 to 486 nm, for an Abbe number of 8.1, which doesn't count, since the crystal absorbs at or near those wavelengths.", "Sunlight (AM1.5G) offers 6.8 mA/cm² above the band gap of 2.45 eV, of which a film 500 nm thick on a mirror, with no reflection at its front, absorbs 4.9. With only the radiative loss of a perfect absorber with that gap, a film's efficiency would be 9.7%. That is as uncertain as the absorption near the edge.", "Without the coupling, by the same functional and shift, absorption would reach 1 per μm at 3.24 eV, which is 0.25 eV above its band gap of 2.99 eV; the index at 589 nm would be 1.80; the Abbe number would be 18.4; a film's efficiency would be 3.0%.", "The shift exceeds the unshifted direct gap with the coupling, so the strength of the absorption near the edge is uncertain. r²SCAN misplaces the f levels of Yb, so the transitions from or to them are unreliable."]}, "run_times": {"this_property": ["r²SCAN single point, 2 runs (5 atoms): 4 s (54 k-points) and 5 s (256 k-points) on 4 vCPUs (AMD EPYC).", "r²SCAN single point with band energies, 2 runs (5 atoms, 128 k-points): 4 s (bands at 2 k-points) and 9 s (bands at 48 k-points) on 4 vCPUs (AMD EPYC).", "HSE06 single point with band energies (5 atoms, 5×5×5 k-mesh, bands at 3 k-points): 38 s on 16 vCPUs (AMD EPYC).", "r²SCAN+SOC single point with band energies (5 atoms, 5×5×5 k-mesh, with a search for the band edges over many further k-points): 15 s on 16 vCPUs (AMD EPYC).", "r²SCAN+SOC single point with independent-particle optics (5 atoms, 256 k-points, 32,000-point k-mesh for the optics, 74 empty bands): 34 min on 16 vCPUs (AMD EPYC).", "r²SCAN single point with independent-particle optics (5 atoms, 256 k-points, 32,000-point k-mesh for the optics, 37 empty bands): 65 s on 16 vCPUs (AMD EPYC).", "r²SCAN single point with independent-particle optics (5 atoms, 256 k-points, 37 empty bands): 51 s on 4 vCPUs (AMD EPYC).", "Together these used 9.8 vCPU-hours."]}}